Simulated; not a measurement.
{"formula": "Sm3NS3", "space_group": "Pnma", "property": "band gap under pressure", "method": {"name": "r²SCAN, from cells of slightly less and more volume with the shape and atoms relaxed, at 0 K", "program": "our DFT code", "known_error": "In our tests of r²SCAN on nine mostly stiff crystals without moments, the gap's dE/d ln V was on average 1.0 eV from the measured one and its dE/dP 7 meV per GPa, though a soft crystal's error per GPa can be many times that; none of those tests used our PAW files with 4f in the core."}, "notes": ["With 4f held in the core, the band edges are those of the other electrons, and the real crystal may have a 4f level between them.", "The remaining notes are on the crystal's structure and ground state.", "Sm is calculated as trivalent, with its 4f electrons held in the core, so their moment and levels are left out. Its PAW file is pslibrary's, regenerated with an added f projector that was set by agreement with VASP.", "Sm's empty 4f level may really lie below the conduction band, and narrow the gap.", "The gap in r²SCAN is typically 20 to 30% too narrow, by our tests."], "structure": {"cell": {"a": 12.165, "b": 3.944, "c": 13.036}, "sites": [["Sm", "4c", 0.0456, 0.25, 0.1464], ["Sm", "4c", 0.0732, 0.25, 0.6298], ["Sm", "4c", 0.2154, 0.25, 0.863], ["N", "4c", 0.0396, 0.25, 0.7981], ["S", "4c", 0.0889, 0.25, 0.3959], ["S", "4c", 0.274, 0.25, 0.1935], ["S", "4c", 0.3655, 0.25, 0.4928]], "relaxed_in": "r²SCAN", "starting_structure": "a calculated one from the Materials Project"}, "values": {"gap_slope_with_pressure_meV_per_GPa": -75.9, "gap_slope_with_log_volume_eV": 4.86, "least_direct_gap_slope_with_log_volume_eV": 4.86, "hydrostatic_bulk_modulus_GPa": 64.0}, "ground_state": {"method": "r²SCAN", "program": "our DFT code", "energy_above_hull_meV_per_atom": 0, "band_gap_eV": 1.59, "magnetic_order_without_4f_moments": "none"}, "notes_on_the_results": {"notes": ["With 2% less and more volume (steps of 0.02 in ln V), and the shape and atoms relaxed, the pressure changes by +1.32 and −1.24 GPa, which is a bulk modulus of 64.0 GPa. Each 1% of volume changes a by 0.39%, b by 0.13% and c by 0.48%.", "The r²SCAN gap changes by −101 meV when squeezed and by +93 meV when stretched, so dE/d ln V is 4.86 eV and dE/dP is −75.9 meV per GPa.", "The gap stays direct, so the least direct gap has nearly the same slope."]}, "run_times": {"this_property": ["Our DFT code, r²SCAN relaxation in a fixed cell, 8 runs (28 atoms, 90 k-points): from 35 s to 62 s (both of those: 4 steps) on 16 vCPUs (AMD EPYC), summing to 6.2 min.", "Our DFT code, r²SCAN single point with band energies, 3 runs (28 atoms, 20 k-points, bands at 14 k-points): 11 to 15 s each on 16 vCPUs (AMD EPYC), summing to 38 s.", "Together these used 1.8 vCPU-hours."]}}